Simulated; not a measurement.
{"formula": "Na3Fe(SO4)3", "space_group": "R-3", "property": "magnetic ground state among collinear orders", "method": {"name": "r²SCAN+U (U = 2.5 eV on Fe)", "program": "dft", "known_error": "On oxides and halides with a U in our tests, it told rightly whether a magnet has a net moment or is an antiferromagnet in 158 of 184, missed measured ordered moments by 0.3 μB on average, and gave an order to 10 of 11 that really have none. Its competing phases and elements may have used one too. Put on one zero, their energies agreed within 0.13 meV per atom in nine of ten, but about one magnetic run in fifty ended in another state."}, "notes": ["The moments are spins alone, and a site's is that within a sphere whose radius is about 0.4 of its atom's shortest bond.", "A label such as Fe1 counts that element's sites, in the structure's order.", "In our tests on oxides, the gap in r²SCAN with a U missed measured ones by 0.5 eV on average, and was about as often too wide as too narrow."], "caution": "Some of these results are doubtful; see the notes after them.", "structure": {"cell": {"a": 13.364, "c": 9.15}, "sites": [["Na", "18f", 0.0274, 0.4423, 0.3268], ["Fe", "3a", 0, 0, 0], ["Fe", "3b", 0, 0, 0.5], ["S", "18f", 0.0227, 0.187, 0.2403], ["O", "18f", -0.0149, 0.1185, 0.3805], ["O", "18f", 0.0293, 0.7389, 0.7588], ["O", "18f", 0.0359, 0.8966, 0.8823], ["O", "18f", 0.0855, 0.5661, 0.8902]], "relaxed_in": "r²SCAN+U (U = 2.5 eV on Fe)", "starting_structure": "a calculated one from the Materials Project"}, "values": {"magnetic_order": "ferrimagnetic", "kind_of_order_is_decided_in_this_method": true, "net_moment_μB_per_formula_unit": 0.0, "site_moments_μB": {"Fe1": 4.05, "Fe2": -4.07, "O1": -0.06, "O3": 0.06}, "list_of_orders": [{"order": "the ground state's order (spins opposed in all of the Fe1–Fe2 pairs at 4.58 Å and all at 7.86 Å)", "energy_meV_per_magnetic_atom": -6.0}, {"order": "spins opposed in all of the Fe1–Fe2 pairs at 4.58 Å and 1/3 at 7.86 Å", "energy_meV_per_magnetic_atom": -6.0}, {"order": "spins opposed in half of the Fe1–Fe2 pairs at 4.58 Å and half at 7.86 Å", "energy_meV_per_magnetic_atom": -3.0}, {"order": "spins opposed in none of the Fe1–Fe2 pairs at 4.58 Å and 2/3 at 7.86 Å", "energy_meV_per_magnetic_atom": 0.0}, {"order": "parallel spins", "energy_meV_per_magnetic_atom": 0}]}, "ground_state": {"method": "r²SCAN+U", "program": "dft", "energy_above_hull_meV_per_atom": 0}, "notes_on_the_results": {"notes": ["By their coarse meshes of k-points, the list's energies can be several meV off.", "Its opposed Fe moments are equal, as in an antiferromagnet, and it counts as ferrimagnetic only because no symmetry relates their sites. Spins are opposed in all of the Fe1–Fe2 pairs at 4.58 Å.", "This is the lowest state found from six collinear starts. The list's distances and energies, per Fe, are from rougher runs with fewer k-points, on the structure relaxed from parallel spins. With the full k-points, and relaxed only where that promised a gain, this state lies 6.0 meV per Fe below parallel spins. Relaxing this order promised next to no gain, so its structure is the one to which the parallel start relaxed. The list leaves out the state without moments, which lies at +2915."]}}